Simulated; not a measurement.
{"property": "capture of carriers at a defect's level", "host": "monoclinic HfO₂", "formula": "HfO2", "space_group": "P2_1/c", "defect": "Os on a site of Hf", "symbol": "Os_Hf", "level": "(+2/+1)", "series": ["Capture at the levels of Os_Hf in monoclinic HfO₂", "Capture at the (+2/+1) level of Os_Hf in monoclinic HfO₂, alone and with a neighbouring defect", "Capture at the (+2/+1) level of defects on a site of Hf in monoclinic HfO₂", "Capture at the (+2/+1) level of Os on a cation's site, in several hosts"], "method": "Every value is calculated by DFT, and not measured, in our plane-wave PAW DFT code. Each is under its method's name: the screened hybrid HSE06; DD-r²SCAN, which is r²SCAN with a share of 1/ε∞ = 0.22 of unscreened exact exchange; the middle-range hybrid HISS; or plain r²SCAN, whose gap is too narrow. The cell has 144 sites, on r²SCAN's lattice, with one mean-value k-point and smooth cutoffs centred on 510 eV (HSE06 and HISS) and 540 eV (DD-r²SCAN and r²SCAN). Each charge's start came from a search of many sites, shapes and spins in r²SCAN and HSE06. HSE06 relaxed those starts. To find two states that a downhill path joins, one charge's structure is then given the other charge and relaxed. Each method relaxed both states at those spins, and followed each along the line through the minima, with closed shells kept unpolarised. Lower electronic states were searched for at both minima's structures, and not at the other points. The points take a looser SCF tolerance than the default, which moved a test's energy by under 0.2 meV. Where the carrier leaves its orbital on the defect, the difference of the two curves is extended as a straight line. Levels have Kumagai and Oba's correction (Phys. Rev. B 89, 195205), and count from that method's own band edges. The ions beyond the cell are added, as a second vibration that a point charge displaces, to the relaxation energies, Huang–Rhys factors, light, barriers and cross-sections. Cross-sections follow Alkauskas, Yan and Van de Walle (Phys. Rev. B 90, 075202), on each method's anharmonic curves. All take HSE06's electron–phonon coupling with the bands within 26 meV of the edge, uncorrected for the cell's charge, and a point charge's Sommerfeld factor at HSE06's harmonic mean mass. That analysis is by our own code. There is no spin–orbit coupling, dispersion term, vibrational entropy or narrowing of the gap by vibrations.", "lab_check": {"result": "This kind missed most of the marks that were set before it was compared with measurements. Only its levels passed. The figures are HSE06's, mostly for Si, Ge and GaN, and no gate oxide or silicon nitride was checked.", "levels": "Passed in HSE06 and DD-r²SCAN, and missed in the other two. 55 of 57 were found, and missed by 0.13 eV on average (10% of the gap), and by up to 0.67. DD-r²SCAN's missed by 0.13, HISS's by 0.18 and r²SCAN's by 0.28. Differences within a host missed by 0.14 eV, which is 90% of their mean size, though those over 0.2 eV had the right sign in 93% of pairs. The only three in oxides (Ga₂O₃ and ZnO) were all about 0.4 eV too shallow (34 to 71% of their depth). HSE06's gaps of GaN and AlN are 8% too narrow, and the other hybrids' 5 to 16% too wide. Oxides' gaps may be further off.", "relaxation_energies": "Missed. 20 were too large by 0.17 eV on average (53% of the measured mean), as an offset and not a factor, and the other hybrids' were larger still. In GaN about 0.07 eV of that comes from how the measured ones are defined. Changes within a host were good to 28%, and those over 0.1 eV had the right sign in 96% of pairs. Ten phonon energies were 37% too low, largely as they leave out the ions beyond the cell.", "light": "Missed. All 16 energies were too low, by 0.45 eV on average (17%; DD-r²SCAN's missed by 12% and HISS's by 11%) and by up to 1.3 in ZnO, though changes over 0.2 eV within a host all had the right sign. Ten widths in GaN were within 11% on average, but their order was unreliable.", "cross_sections": "Missed badly. 30 of 44 got a value. The 16 that release under three times their relaxation energy were off by a median factor of 10, and by up to 10⁵. The other 14 were off by a median factor of about 6,000, and by up to 10¹⁰ or more, nearly all too low, as were all 7 at attractive centres.", "barriers": "Missed. The cross-sections' own had a value for only 11, which missed by 0.02 eV on average, or as much as their size. Of the 16 classical barriers on the curves, 8 were under 0.1 eV, and the rest were 0.12 to 2.3 eV. So a high barrier or a small cross-section here doesn't show that the real capture is slow."}, "known_error": "A random sample, of 69 levels of 25 defects, was repeated in HSE06 in a cell about twice as large, at one k-point. In gaps over 2 eV the levels moved by 0.3% of the gap on average, the relaxation energies by 1.5% of their mean and the barriers by 5% of theirs. In narrower gaps those were 1.3%, 7% and 27%, the last mostly in a few cases. Cross-sections typically moved under twofold, but at worst by over 10⁵ (in Ge). By the later, fuller set of those repeats, about one in nine distances between the minima, and one in seven Huang–Rhys factors, moved by 10% or more. Searching 26 crossings in all coordinates changed their barriers by about 20% of their mean, and lowered 5 by over 0.1 eV. In a small cell, VASP's HSE06 repeated 172 sums of the two relaxation energies to 0.3% of their mean in the wider gaps, and to 0.5% in the narrower. In one more it ended in another electronic state, and was 55% higher. A barrier that rests on an extended curve is rough. Searching 47 defects again, with three times the random moves, found a state that was over 0.1 eV lower at 5 of their 154 stable charges (3%), all in oxides.", "definitions": "Q is the mass-weighted distance along the straight line from the higher charge's minimum (x = 0) to the lower's (x = 1). A charge's relaxation energy is its energy at the other's structure above its own minimum. Its phonon energy is from the cell's curvature along Q about that minimum, and its Huang–Rhys factor counts the phonons in its relaxation. A barrier on the curves is the least classical energy at which the two states meet, with the carrier at its band's edge. Tunnelling or a crossing off the line can make a real activation energy far lower, and a repulsive centre's field adds to it. Marcus's is (released − λ)²/4λ, for the mean relaxation energy λ, where the two are within twofold. A capture is inverted if it releases more than the final charge's relaxation energy. Light's energies are vertical ones, between the level and that band's edge. They're given where they lie in the gap and both charges keep the carrier on the defect, and don't show that it glows. A width is at half height, for a Gaussian. It takes one vibration along the line for all those in the cell, and so is narrower than they would give wherever soft and stiff ones both take part. A cross-section is for direct capture by many phonons alone, into one final structure, and is the coefficient over √(3kT/m), with the density-of-states mass. It leaves out capture through excited or hydrogen-like states, other vibrations, Auger capture and light, so a real one can be far larger. The carrier is taken to be in its band, though many oxides trap holes by themselves. A host's atom between the sites, with an empty site beside it, has sometimes just swung aside by about 1 Å, with its bonds whole. A small v is a vacancy.", "notes_with_values_in_HSE06_unless_they_name_another_method": ["In this host HSE06 traps a hole with no defect, about 0.11 eV from its band's edge. So a defect binds one only by as much as its level is deeper than that.", "Some of these results are doubtful; see the notes after them."], "band_gap_eV": {"HSE06": 5.72, "DD-r²SCAN": 6.58, "HISS": 6.58, "r²SCAN": 4.59}, "level_above_valence_band_eV": {"HSE06": 1.35, "DD-r²SCAN": 1.59, "HISS": 1.56, "r²SCAN": 0.87}, "distance_between_the_minima_u½Å": {"HSE06": 4.68, "DD-r²SCAN": 4.74, "HISS": 4.79, "r²SCAN": 4.42}, "longest_move_of_an_atom_Å": {"HSE06": 0.46, "DD-r²SCAN": 0.46, "HISS": 0.48, "r²SCAN": 0.42}, "part_of_each_relaxation_energy_from_ions_beyond_the_cell_eV": 0.28, "states": [{"charge": 2, "net_spin_μB": 2, "structure_in_HSE06": "One Os lies on a 7-fold site of Hf, with 7 O at 1.88 to 2.08 Å.", "relaxation_energy_eV": {"HSE06": 1.35, "DD-r²SCAN": 1.38, "HISS": 1.49, "r²SCAN": 1.17}, "phonon_energy_meV": {"HSE06": 32, "DD-r²SCAN": 32, "HISS": 34, "r²SCAN": 30}, "Huang_Rhys_factor": {"HSE06": 37.0, "DD-r²SCAN": 37.0, "HISS": 39.0, "r²SCAN": 33.0}}, {"charge": 1, "net_spin_μB": 3, "structure_in_HSE06": "One Os lies on a 7-fold site of Hf, with 6 O at 1.89 to 2.04 Å.", "relaxation_energy_eV": {"HSE06": 1.71, "DD-r²SCAN": 1.78, "HISS": 1.9, "r²SCAN": 1.51}, "phonon_energy_meV": {"HSE06": 22, "DD-r²SCAN": 22, "HISS": 23, "r²SCAN": 22}, "Huang_Rhys_factor": {"HSE06": 68.0, "DD-r²SCAN": 70.0, "HISS": 73.0, "r²SCAN": 60.0}}], "electron_capture": {"reaction": "Os_Hf(+2) + e⁻ → Os_Hf(+1)", "centre": "attractive", "energy_released_eV": {"HSE06": 4.37, "DD-r²SCAN": 4.99, "HISS": 5.02, "r²SCAN": 3.72}, "barrier_rests_on_an_extended_curve_in": "HSE06, DD-r²SCAN, HISS and r²SCAN", "barrier_on_the_curves_eV": {"DD-r²SCAN": "over 2.5", "HISS": "over 2.5"}, "Marcus's_barrier_eV": {"HSE06": 1.32, "DD-r²SCAN": 1.85, "HISS": 1.63, "r²SCAN": 1.05}, "emitted_light_eV": {"HSE06": 2.66, "DD-r²SCAN": 3.22, "HISS": 3.12, "r²SCAN": 2.2}, "its_width_at_0_K_eV": {"HSE06": 0.57, "DD-r²SCAN": 0.58, "HISS": 0.6, "r²SCAN": 0.54}, "absorbed_light_that_frees_the_carrier_eV": {"DD-r²SCAN": 6.37, "HISS": 6.51}, "doubts_on_the_cross_section": "An attractive centre often captures much faster through its hydrogen-like states.", "direct_multiphonon_cross_section_at_300_K_cm²": {"HSE06": "under 1e-24", "DD-r²SCAN": "under 1e-24", "HISS": "under 1e-24", "r²SCAN": 1.3e-24}, "in_HSE06": {"coupling_eV_per_u½Å": 0.023, "coupling_taken_at": "Os_Hf(+2)", "Sommerfeld_factor_at_300_K": 21.0}}, "hole_capture": {"reaction": "Os_Hf(+1) + h⁺ → Os_Hf(+2)", "centre": "repulsive", "energy_released_eV": {"HSE06": 1.35, "DD-r²SCAN": 1.59, "HISS": 1.56, "r²SCAN": 0.87}, "barrier_rests_on_an_extended_curve_in": "HSE06, DD-r²SCAN, HISS and r²SCAN", "barrier_on_the_curves_eV": {"HSE06": 0.0, "DD-r²SCAN": 0.0, "HISS": 0.0, "r²SCAN": 0.04}, "Marcus's_barrier_eV": {"HSE06": 0.01, "DD-r²SCAN": 0.0, "HISS": 0.0, "r²SCAN": 0.04}, "emitted_light_eV": {"DD-r²SCAN": 0.21, "HISS": 0.07}, "absorbed_light_that_frees_the_carrier_eV": {"HSE06": 3.06, "DD-r²SCAN": 3.36, "HISS": 3.46, "r²SCAN": 2.38}, "doubts_on_the_cross_section": "The coupling along the line is very weak, as it is where symmetry forbids it, so other vibrations, or a band just past the edge, may carry the capture.", "direct_multiphonon_cross_section_at_300_K_cm²": {"HSE06": 1.5e-18, "DD-r²SCAN": 1.8e-18, "HISS": 1.7e-18, "r²SCAN": 3.6e-19}, "its_range_among_the_hybrids_in_decades": 0.1, "in_HSE06": {"coupling_eV_per_u½Å": 0.0039, "coupling_taken_at": "Os_Hf(+2)", "Sommerfeld_factor_at_300_K": 0.0014, "coefficient_at_300_K_cm³_per_s": 9.8e-12, "cross_section_cm²": {"150 K": 2.4e-19, "450 K": 3.1e-18}, "its_activation_energy_near_300_K_eV": 0.05}}, "agreement_between_methods": {"the_level_lies": {"in the gap's lower half": "HSE06, DD-r²SCAN, HISS and r²SCAN"}, "the_lower_barrier_on_the_curves_is": {"the hole's": "HSE06, DD-r²SCAN, HISS and r²SCAN"}, "the_electron's_capture_is": {"inverted": "HSE06, DD-r²SCAN, HISS and r²SCAN"}, "the_hole's_capture_is": {"not inverted": "HSE06 and r²SCAN", "inverted": "DD-r²SCAN and HISS"}, "range_of_λ_among_the_hybrids_as_percent_of_its_mean": 10}, "atoms_in_HSE06": {"orbital_that_takes_the_carrier": "By Löwdin's projections at x = 0.5 and one k-point, which can make like atoms differ, it has 49% on Os1 (mostly d), 16% on O7 (mostly p), 8% on O1 (mostly p) and 7% on O4 (mostly p), and 1% on the half of the atoms that is furthest from the defect.", "bonds_and_near_distances_that_change_most_Å_from_+2_to_+1": ["O7–Os1 2.084 → 2.765", "O7–Hf2 2.305 → 2.125", "O7–Hf1 2.222 → 2.065", "Hf3–O7 2.215 → 2.066", "Hf4–O1 2.221 → 2.113", "Hf5–O5 2.348 → 2.440"], "columns": "atom | place at x = 0, in Å from the defect's middle | move to x = 1, in Å | moments at x = 0 and 1, in μB | Bader charges likewise", "nearest_atoms": ["Os1 | 0.00 0.00 0.00 | -0.10 -0.10 -0.18 | 1.34 2.12 | 2.64 2.46", "O1 | -1.56 -1.03 -0.20 | -0.15 -0.07 -0.07 | 0.14 0.18 | -1.12 -1.18", "O3 | -0.72 0.64 -1.72 | -0.06 -0.01 -0.12 | 0.05 0.10 | -1.19 -1.21", "O4 | 1.47 1.06 -0.88 | -0.01 -0.03 0.03 | 0.06 0.08 | -1.23 -1.30", "O5 | 0.57 -1.38 1.36 | 0.04 0.10 -0.03 | 0.08 0.10 | -1.24 -1.29", "O6 | 0.99 -1.45 -1.12 | -0.02 -0.05 -0.06 | 0.04 0.06 | -1.29 -1.31", "O7 | 1.05 0.95 1.53 | 0.21 0.26 0.31 | 0.00 0.03 | -1.23 -1.36", "Hf1 | -0.45 2.15 2.64 | 0.06 -0.03 0.02 | 0.01 0.01 | 2.78 2.77", "Hf2 | 2.23 2.61 0.46 | -0.04 -0.04 0.05 | 0.01 0.01 | 2.77 2.79", "Hf3 | 1.78 -0.45 3.09 | 0.00 0.07 -0.02 | 0.01 0.01 | 2.78 2.77", "Hf4 | -2.92 -2.64 0.51 | -0.02 0.00 -0.01 | 0.01 0.02 | 2.79 2.78", "Hf5 | -0.48 -3.04 2.65 | 0.00 0.02 0.00 | 0.00 0.00 | 2.77 2.76"]}, "curves_in_HSE06": {"columns": "x | Q in u½Å | the cell's energy in eV above its own minimum, of Os_Hf(+2) | of Os_Hf(+1). Brackets mark a point that the curve leaves out, as one charge's electrons are changing their state there or before it, and a dash one that wasn't obtained.", "points": ["-0.69 | -3.23 | 2.683 | –", "-0.56 | -2.60 | 1.466 | (4.451)", "-0.40 | -1.89 | 0.641 | (3.364)", "-0.27 | -1.28 | 0.258 | 2.614", "0.00 | 0.00 | 0.000 | 1.427", "0.25 | 1.17 | 0.131 | 0.741", "0.50 | 2.34 | 0.420 | 0.316", "0.75 | 3.51 | 0.768 | 0.078", "1.00 | 4.68 | (1.066) | 0.000", "1.34 | 6.24 | (1.431) | 0.146", "1.68 | 7.83 | (2.074) | 0.606", "2.02 | 9.45 | (2.916) | 1.398", "2.39 | 11.17 | – | 2.597"]}, "host_crystal": {"primitive_cell_Å": ["5.1136 0.0000 -0.0068", "0.0000 5.1816 0.0000", "-0.8647 0.0000 5.2237"], "supercell_matrix": [[-1, 2, -1], [1, 2, 1], [2, -1, -1]], "nearest_image_Å": 12.4, "means_over_directions_in_r²SCAN": {"optical_permittivity": 4.55, "static_permittivity": 17.6, "mean_longitudinal_optical_phonon_meV": 83}, "masses_of_one_band_and_valley_in_HSE06": {"electron": {"density_of_states": 1.6, "harmonic_mean": 1.3}, "hole": {"density_of_states": 3.1, "harmonic_mean": 2.7}}}, "notes_on_the_results": {"notes_with_values_in_HSE06_unless_they_name_another_method": ["At the other charge's structure Os_Hf(+1) has a lower electronic state than the one whose values are given: by 0.61 eV in HSE06 (net spin 1 μB), 0.48 eV in DD-r²SCAN (net spin 1 μB), 0.64 eV in HISS (net spin 1 μB) and 0.47 eV in r²SCAN (net spin 1 μB).", "In HSE06, DD-r²SCAN, HISS and r²SCAN the carrier changes its orbital on the defect between the minima. The curves keep to one orbital, so barriers beyond that change are less sure."]}, "run_times": ["HSE06 relaxation and search for lower electronic states in our DFT code, 3 runs (144 atoms): 28 to 68 s each on one H200.", "HSE06 in our DFT code: both charges' relaxations, the points of both curves, and the searches for lower electronic states (144 atoms): 352 s on one H100.", "HSE06 relaxation of the perfect supercell, and band edges in the primitive cell, in our DFT code (144 atoms): 19 s on one H200.", "HSE06 electron–phonon couplings with the band edges in our DFT code (144 atoms): 181 s on one H200.", "DD-r²SCAN in our DFT code: both charges' relaxations, the points of both curves, and the searches for lower electronic states (144 atoms): 581 s on one H200.", "DD-r²SCAN relaxation of the perfect supercell, and band edges in the primitive cell, in our DFT code (144 atoms): 17 s on one H200.", "HISS in our DFT code: both charges' relaxations, the points of both curves, and the searches for lower electronic states (144 atoms): 458 s on one H200.", "HISS relaxation of the perfect supercell, and band edges in the primitive cell, in our DFT code (144 atoms): 49 s on one H200.", "r²SCAN in our DFT code: both charges' relaxations, the points of both curves, and the searches for lower electronic states (144 atoms): 1,287 s on 32 vCPUs (AMD EPYC).", "r²SCAN relaxation of the perfect supercell, and band edges in the primitive cell, in our DFT code (144 atoms): 20 s on 32 vCPUs (AMD EPYC)."]}